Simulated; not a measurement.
{"fragment": "SiF2", "formula": "SiF2", "face": "Mo(110)", "about": "Part of a network of reactions for the thermal atomic layer deposition of Mo on itself. The slab was cut from the crystal at rev-vdW-DF2's lattice (a = 3.149 Å), and is 6.7 Å thick, with its lowest 50% of atoms held. In rev-vdW-DF2's tests of this slab with Cl, CO and an adatom, a finer k-mesh than the energies' moved an energy of adsorption by up to 0.03 eV (1.5%), a wider cell (where the site was the same) by 0.02 eV (0.8%), and more held layers by 0.02 eV (0.9%), where the percentages are of those energies' mean size. ", "method": "Plane-wave PAW DFT. rev-vdW-DF2 made the structures and vibrations, from starts that learned potentials proposed, and r²SCAN+rVV10, optB88-vdW and RPBE are single points on those structures. optB88-vdW is close kin to rev-vdW-DF2, so their agreement shows little, and RPBE has no dispersion, so it binds large fragments too weakly. A star marks what is adsorbed. Each fragment is alone in its cell on a clean face, where a film that grows is crowded and rough. Energies are electronic, with no zero-point energy unless they say so. The slab is Mo64, with its lowest 32 atoms held, in a cell of 1.12 nm² by 22.5 Å, with a dipole correction. Its k-mesh is 2×2 shifted for structures and 3×3 for energies, which are extrapolated from a Gaussian smearing of 0.2 eV. Each energy had a search for lower electronic states. rev-vdW-DF2's also tested for a magnet, and the other methods have spin only where it found one. Free molecules and solids were relaxed in rev-vdW-DF2 too, in cells and meshes of their own, and each method has one cutoff for them and the slab. Atoms count as bonded within 1.22 times the sum of their covalent radii plus 0.1 Å, and hollows of different stacking aren't told apart. Wavenumbers are with the slab held still, so by the reduced mass the stretch of a bond to one of its atoms is too low, by up to about half where that atom is much the lighter.", "search": "The learned potential PET-MAD relaxed 48 starts, which were made by docking it at random sites. It then tried 32 changes to the lowest. Another learned potential relaxed 48 more starts. DFT relaxed 4 of the proposed structures.", "known_errors": ["Against 9 binding energies of H, O and small molecules on Ru, Rh and Ir, derived from measurements, the mean absolute error was 0.33 eV (29% of the mean size) in rev-vdW-DF2, 0.49 (43%) in r²SCAN+rVV10, 0.33 (29%) in optB88-vdW and 0.29 (25%) in RPBE. In rev-vdW-DF2, all of them were too strong. RPBE's error is mostly that of NH₃ and two alkanes, which it binds too weakly or not at all. In rev-vdW-DF2, 7 differences between them of over 0.2 eV (0.61 on average) were 25% off, and 100% had the right sign. So rev-vdW-DF2 missed our pass mark (0.2 eV and 25%, with differences under 50% off and 85% right in sign). Trends between faces are barely tested. No measured case had a halogen, a precursor or a large ligand, or was on Mo or a compound.", "A random 75 early fragments were searched again, about three times as hard and from another seed. In rev-vdW-DF2 that found a state over 0.1 eV lower (3% of a mean formation energy) in 6 of them, by at most 0.8 eV. The larger ones among them had had about 50 to 65 starts on PET-MAD, where later ones have 112."], "adsorption_energy_eV": {"reaction": "SiF2(g) → SiF2*", "rev-vdW-DF2": -2.4, "r²SCAN+rVV10": -2.89, "optB88-vdW": -2.36, "RPBE": -1.92, "range": "0.97 eV, 41% of their mean size (0.53 eV without RPBE)", "signs": "agree"}, "formation_energy_eV": {"reaction": "2 HF(g) + SiH4(g) → SiF2* + 3 H2(g)", "rev-vdW-DF2": -3.5, "r²SCAN+rVV10": -3.75, "optB88-vdW": -3.55, "RPBE": -2.81, "range": "0.94 eV, 28% of their mean size (0.25 eV without RPBE)", "signs": "agree"}, "desorption": {"about": "Whole, by detailed balance with an ideal gas, assuming that every collision sticks with no barrier, on 15 sites a nm². It may react sooner. The adsorbate's atoms vibrate harmonically on a rigid slab, with imaginary modes and those under 50 cm⁻¹ raised to that, which understates the entropy of what is loosely bound.", "°C": [200, 300, 400], "rev-vdW-DF2_zero_point_change_on_adsorbing_eV": 0.04, "free_energy_of_adsorption_at_10_Pa_eV": {"rev-vdW-DF2": [-1.14, -0.9, -0.65], "r²SCAN+rVV10": [-1.63, -1.38, -1.14], "optB88-vdW": [-1.1, -0.85, -0.61], "RPBE": [-0.66, -0.42, -0.17]}, "log10_rate_constant_per_s": {"rev-vdW-DF2": [-8.2, -3.9, -1.0], "r²SCAN+rVV10": [-13.4, -8.2, -4.6], "optB88-vdW": [-7.7, -3.5, -0.6], "RPBE": [-3.1, 0.3, 2.6], "range": [10.3, 8.5, 7.2], "range_without_RPBE": [5.7, 4.7, 4.0]}}, "in_rev-vdW-DF2": {"bonded": "Si to 3 Mo; F to 1 Mo", "bonds_to_the_slab_Å": {"Si2–Mo(s)": [2.45, 2.68, 2.76], "F3–Mo(s)": [2.44]}, "own_bonds_Å": {"F1–Si2": 1.61, "Si2–F3": 1.69}, "bader_charge_e": -0.46, "bader_charges_e": {"F1": -0.86, "Si2": 1.26, "F3": -0.87}, "work_function_eV": {"clean": 4.84, "with_it": 5.21}, "d_band_centre_of_the_bonded_atoms_when_clean_eV": -0.21, "largest_move_of_a_slab_atom_Å": 0.05, "wavenumbers_cm-1": "65 77 96 145 170 206 353 649 839", "poses_and_their_eV_above_it_on_the_structures_mesh": [["Si to 3 Mo; F to 1 Mo", 0.0], ["F to 1 Mo; Si to 4 Mo", 0.03], ["Si to 4 Mo", 0.04]], "structure_Å": "F1 0.00 0.00 3.49; Si2 0.14 -0.63 2.02; F3 -0.13 -2.25 2.42; Mo(s) 1.31 0.17 0.02; Mo(s) -1.47 0.19 0.04; Mo(s) -0.57 -2.41 0.03"}, "run_times": ["a search for a fragment's poses with the learned potential PET-MAD (67 atoms): 122 s on 16 vCPUs (AMD EPYC).", "relaxations with a learned potential, and not DFT (67 atoms): 10 s on one shared H100.", "rev-vdW-DF2 relaxation of a slab, 5 runs (64 to 67 atoms): 29 to 71 s each on 16 vCPUs (AMD EPYC).", "rev-vdW-DF2 single point on a slab, with a search for lower electronic states, 4 runs (64 to 67 atoms): 19 to 242 s each on 16 vCPUs (AMD EPYC).", "r²SCAN+rVV10 single point on a slab, with a search for lower electronic states, 2 runs (64 to 67 atoms): 123 to 139 s each on 16 vCPUs (AMD EPYC).", "optB88-vdW single point on a slab, with a search for lower electronic states, 2 runs (64 to 67 atoms): 37 s each on 16 vCPUs (AMD EPYC).", "RPBE single point on a slab, with a search for lower electronic states, 2 runs (64 to 67 atoms): 32 to 33 s each on 16 vCPUs (AMD EPYC).", "rev-vdW-DF2 force constants of an adsorbate by finite differences in the DFT code (67 atoms): 200 s on 16 vCPUs (AMD EPYC)."]}